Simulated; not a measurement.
{"formula": "Ca3BN3", "space_group": "P4/mmm", "property": "point defect", "of": {"defect": "Nd on Ca's site", "site": ["Ca", "1a", 0, 0, 0]}, "method": {"name": "HSE06 supercell at one k-point, with the atoms held where r²SCAN left them after a search in PBEsol, and corrected for its size, with the 4f electrons of Nd held in the core, as many as Nd³⁺ has", "program": "VASP 6.6.1, with our DFT code for the band gap and the permittivities, and pydefect 0.10.1 for the correction", "known_error": "This sort of defect wasn't checked systematically, but donors' levels deeper than 0.1 eV were 0.3 eV from measured ones on average, and anion vacancies' 0.5 eV; any level at which the 4f shell of Nd gains or loses an electron is missing, and so is any charge that needs one."}, "notes": ["Charges from +1 to −1 were calculated, in a supercell of 56 atoms whose images lie 10.0 Å apart. There, at one mean-value k-point, away from Γ, VASP relaxed twelve defect structures with PBEsol, and then, with r²SCAN, the best at each charge that the defect held. A relaxation stops, often at its first step in the second functional, once it is predicted to gain under 4 meV more in the first or 8 meV in the second, and that gain is counted. One that runs out of steps may have up to 50 meV left. The size correction (after Kumagai and Oba) uses a static permittivity of 14.7 to 16.2 by axis. Of two sites it is on the one that is lowest at a charge of +1, by 0.47 eV in PBEsol. Its other charges were started only there, and on another site its levels may differ.", "The 4f electrons of Nd are held in the core, so any band edge, level or trapping that they would bring is left out.", "Only the nearest neighbours are listed, so longer bonds may be left out."], "caution": "Some of these results are doubtful; see the notes after them.", "structure": {"cell": {"a": 3.548, "c": 8.108}, "sites": [["Ca", "1a", 0, 0, 0], ["Ca", "2h", 0.5, 0.5, 0.2771], ["B", "1b", 0, 0, 0.5], ["N", "1c", 0.5, 0.5, 0], ["N", "2g", 0, 0, 0.334]], "relaxed_in": "r²SCAN", "starting_structure": "a measured one from the Crystallography Open Database"}, "values": {"host_band_gap_eV": 1.33, "stable_charges": [1, 0], "further_charges_may_be_stable": true, "transition_levels": [{"charges": "+1/0", "above_valence_band_eV": null, "below_conduction_band_eV": null}]}, "ground_state": {"method": "r²SCAN", "program": "our DFT code", "energy_above_hull_meV_per_atom": 0, "magnetic_order": "none"}, "notes_on_the_results": {"notes": ["VASP then ran HSE06 on three of the defect's structures and on the perfect cell, with the atoms held. Those are the states that were stable in r²SCAN or might become so, and the hybrid hasn't tested any other charge. The valence-band top is the perfect cell's highest level, moved by r²SCAN's step from its k-point to the true top, and the gap of 1.3 eV is HSE06's by our DFT code.", "As the Fermi level rises through the gap, the defect's charge goes from +1 to 0. (+1/0) isn't settled: at a charge of 0, not every starting structure settled in the search for a distortion that traps its electron. It isn't known whether the defect can turn negative.", "Counting from the valence-band top, the study from r²SCAN's energies, in the same gap, has (+1/0) not settled.", "At a charge of +1, it has 6 N at 2.48 to 2.66 Å, where Ca had 6 N at 2.51 to 2.71 Å.", "These further numbers aren't settled. By HSE06's own states, at +1, 0 and −1, (+1/0) lies 0.24 eV inside the conduction band. The energy of so spread an electron depends on the cell. At its one k-point, the perfect crystal's lowest empty level lies 0.63 eV above the conduction-band bottom, and the electron gains up to 0.16 eV by exchange with itself.", "The remaining notes are on the crystal's structure and ground state.", "At its size, the gap in r²SCAN is typically 20 to 40% too narrow, by our tests, and can be under half the real one."]}, "run_times": {"this_property": ["Our DFT code, r²SCAN single point (7 atoms, 100 k-points): 6 s on 4 vCPUs (AMD EPYC).", "Our DFT code, HSE06 single point (7 atoms, 144 k-points): 15 s on 16 vCPUs (AMD EPYC).", "Our DFT code, r²SCAN single point with band energies (7 atoms, 216 k-points, bands at 4 k-points): 6 s on 4 vCPUs (AMD EPYC).", "Our DFT code, r²SCAN DFPT Γ-point phonons, permittivity and Born charges with their ground state (7 atoms, 216 k-points, further k-points of its own for the field's response): 26 s on 16 vCPUs (AMD EPYC).", "pydefect, finite-size charge corrections, 14 runs: 2 to 4 s each on 4 vCPUs (AMD EPYC), summing to 39 s.", "Its runs, timed or not, include those on the perfect crystal, and the semilocal search for the defect's structures."]}}